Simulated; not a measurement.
{"formula": "Cu2FeInSe4", "space_group": "I-42m", "property": "refractive index and optical absorption", "method": {"name": "r²SCAN by independent particles, moved to HSE06's gap, without excitons, local fields, phonons or spin–orbit coupling", "program": "dft", "known_error": "We have no test on magnets, and in our tests on 54 other crystals with direct gaps over 1.2 eV, it missed the refractive index measured below the gap by 3% on average."}, "notes": ["Spin–orbit coupling, which is left out, may change the gap and this spectrum.", "HSE06 can open a false gap in a magnetic chalcogenide, pnictide or intermetallic compound of V, Cr, Fe, Co or Ni that is really a metal, or make a real gap far too wide: in one of our tests three times the measured one.", "The onsets share the error of HSE06's gap. In our tests on 44 magnetic insulators of 3d metals, HSE06 missed the measured gap, mostly an edge of absorption, by 0.7 eV on average, and was usually too wide.", "The remaining notes are on the crystal's structure and ground state.", "A non-collinear magnetic order, of which none was calculated, may be lower.", "r²SCAN can choose the wrong magnetic order, or give one to a crystal that really has none."], "caution": "Some of these results are doubtful; see the notes after them.", "structure": {"cell": {"a": 5.689, "c": 11.306}, "sites": [["Cu", "4d", 0, 0.5, 0.25], ["Fe", "2a", 0, 0, 0], ["In", "2b", 0, 0, 0.5], ["Se", "8i", 0.2344, 0.2344, 0.133]], "relaxed_in": "r²SCAN", "starting_structure": "a calculated one from the Materials Project"}, "values": {"refractive_index_at_long_wavelengths": 3.36, "electronic_permittivity": 11.3, "refractive_index_at_589_nm": 4.6, "refractive_index_at_589_nm_by_polarisation": {"across c": 4.58, "along c": 4.74}, "birefringence_at_long_wavelengths": 0.209, "birefringence_at_589_nm": 0.674, "abbe_number": null, "onset_of_direct_absorption_at_1_per_μm_eV": 1.22, "onset_above_band_gap_eV": 0.07, "onset_of_direct_absorption_at_10_per_μm_eV": 1.55, "direct_absorption_at_589_nm_per_μm": 57, "efficiency_of_an_ideal_solar_cell_0.5_μm_thick_by_direct_absorption_percent": 30.6}, "ground_state": {"method": "r²SCAN", "program": "dft", "energy_above_hull_meV_per_atom": 32, "magnetic_order": "antiferromagnetic"}, "notes_on_the_results": {"notes": ["Every transition is moved up by 0.87 eV, which makes the least direct gap 1.22 eV, as in HSE06. The band gap in HSE06 is 1.14 eV, and without phonons nothing is absorbed between the two.", "The transition across r²SCAN's least direct gap is weak: its Kane energy 2|p|²/m is 0.26 eV, as a mean over polarisations (0.28 across c and 0.21 along c). No transition at that point up to 3.0 eV higher has a mean Kane energy of 1 eV.", "Some polarisation reaches 1 per μm at 1.22 eV, and at 1.34 eV all of them do, a spread of 0.12 eV.", "Up to 8 eV, the mean ε₂, smoothed, has peaks of 20 at 2.1 eV and 7.4 at 6.4 eV.", "Light of 589 nm lies above the direct gap, so the index there is the real part of a complex one, which we haven't tested and which can change fast with the wavelength. The mean index doesn't rise from 656 nm to 486, where it is 4.46 and 2.45, so it has no Abbe number.", "Sunlight (AM1.5G) offers 42.7 mA/cm² above the band gap of 1.14 eV, of which a film 500 nm thick on a mirror, with no reflection at its front, absorbs 39.1 by direct transitions. With only the radiative loss of a perfect absorber with that gap, a film's efficiency would be 30.6%. That is as uncertain as the absorption near the edge.", "The shift exceeds the gap that it corrects, so the strength of the absorption near the edge is uncertain. Where that absorption is strong, the index is uncertain too, even at long wavelengths. In a magnet one shift for all transitions is crude, and those within an ion's own shell, which colour many such crystals, are missing. Its magnetic order, with its orbitals, has less symmetry than the given structure, and so adds to any difference between polarisations. Domains, or warmth, would average that part out.", "The order of its spins splits polarisations that the given structure makes alike, so the spread of the onsets is unsure, and the birefringence may owe something to that order.", "The remaining notes are on the crystal's structure and ground state.", "Calculated moments can open a gap as narrow as this crystal's in one that is really a metal, as r²SCAN's do in TaSe₂, though a real gap may also be wider."]}, "run_times": {"this_property": ["HSE06 single point with band energies (16 atoms, 25 k-points, bands at 8 k-points, spin-polarised): 3.5 min on 16 vCPUs (AMD EPYC).", "r²SCAN single point with independent-particle optics, 2 runs (16 atoms, 300 k-points, spin-polarised): 2.2 min (1 k-point for the optics, 31 empty bands) and 78 min (79 empty bands) on 16 vCPUs (AMD EPYC).", "Together these used 22 vCPU-hours."]}}